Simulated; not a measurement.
{"material": "amorphous Sb₄₅Te₅₅", "nominal_atomic_percent": {"Sb": 45.0, "Te": 55.0}, "how_its_cells_were_made": "A learned potential (a NEP) cooled 6 melts of about 100 atoms (starting temperature 1200 K) at 0.7 to 6.3 K/ps, under 0.3 GPa, and another, PET-MAD, annealed them. VASP, in r²SCAN+rVV10 without spin, then relaxed each glass's atoms and volume at 0 K. The melts were cooled under a load, which was chosen to bring six trial glasses near their measured densities. So fast a quench leaves more disorder than a real glass has, and the composition may really crystallise or unmix.", "cell": "Number 6 of 6. One cell's values scatter about the glass's.", "atoms_in_the_cell": {"Sb": 46, "Te": 56}, "structure": {"method": "A learned potential's quench, last relaxed in r²SCAN+rVV10 by our DFT code.", "cubic_cell_side_angstrom": 15.301, "positions_angstrom": {"Sb": [[13.65, 14.71, 15.26], [6.22, 12.64, 9.42], [6.61, 6.62, 8.45], [13.35, 11.44, 12.65], [12.37, 4.94, 12.44], [12.12, 11.47, 2.13], [0.9, 6.87, 0.86], [0.57, 10.58, 5.91], [8.44, 9.03, 1.02], [4.79, 15.09, 2.08], [3.16, 3.18, 11.4], [9.7, 0.78, 8.55], [13.53, 1.84, 9.09], [6.72, 5.17, 4.4], [1.51, 13.38, 10.35], [7.54, 12.21, 12.02], [14.79, 3.21, 14.59], [3.44, 0.49, 9.15], [8.45, 13.37, 2.42], [1.69, 6.94, 5.21], [0.31, 6.28, 11.58], [6.58, 15.12, 15.03], [10.69, 13.51, 10.32], [3.43, 2.73, 5.37], [4.27, 9.43, 6.69], [6.79, 10.09, 5.2], [7.79, 0.27, 6.35], [3.67, 14.12, 13.46], [4.56, 6.71, 12.98], [0.68, 2.68, 7.68], [8.29, 7.32, 13.94], [10.17, 7.15, 3.21], [11.57, 13.45, 6.19], [9.62, 3.53, 9.48], [12.14, 7.29, 0.98], [4.35, 14.22, 6.9], [9.25, 9.66, 8.68], [15.22, 14.99, 2.44], [0.67, 3.41, 3.46], [1.7, 9.89, 13.15], [10.6, 3.46, 4.78], [4.7, 10.74, 1.67], [7.37, 3.42, 13.86], [11.95, 1.05, 6.8], [0.8, 14.51, 12.95], [11.85, 7.69, 11.53]], "Te": [[12.92, 14.17, 11.97], [12.13, 4.39, 8.58], [2.95, 13.29, 0.8], [14.98, 4.76, 5.99], [7.05, 11.3, 0.08], [1.46, 8.69, 7.82], [11.67, 9.77, 7.25], [5.87, 15.23, 10.53], [0.37, 1.85, 12.02], [8.49, 1.74, 0.62], [15.02, 9.24, 2.06], [12.39, 1.89, 15.27], [14.38, 8.2, 4.59], [0.08, 10.89, 10.67], [6.41, 5.66, 0.05], [5.89, 8.44, 3.1], [4.93, 2.03, 14.29], [1.87, 4.69, 9.29], [15.13, 14.46, 8.39], [8.17, 3.54, 6.32], [4.6, 6.18, 6.38], [10.65, 2.68, 11.99], [5.0, 2.44, 7.73], [13.93, 7.58, 9.59], [15.11, 11.71, 14.86], [2.77, 5.76, 2.78], [6.61, 8.94, 12.38], [13.12, 12.1, 8.19], [9.64, 0.12, 4.18], [5.43, 2.84, 3.36], [4.02, 11.6, 12.31], [11.11, 13.52, 0.48], [3.39, 8.71, 0.04], [8.25, 12.77, 7.39], [2.49, 4.7, 13.74], [14.45, 8.01, 13.63], [1.36, 1.73, 0.88], [5.57, 9.09, 9.3], [10.01, 10.88, 11.44], [13.8, 1.55, 3.94], [10.94, 9.58, 15.01], [9.11, 4.6, 2.5], [10.89, 5.18, 14.85], [13.57, 12.94, 4.23], [2.56, 0.02, 5.01], [5.65, 4.86, 11.04], [8.94, 14.69, 12.32], [9.7, 11.16, 3.69], [9.59, 7.09, 9.84], [2.88, 11.88, 7.58], [2.66, 9.68, 4.13], [11.48, 6.05, 5.5], [8.28, 7.97, 6.31], [14.18, 5.01, 1.95], [5.93, 13.14, 3.82], [2.63, 7.9, 11.07]]}}, "density": {"method": "The volume that VASP's r²SCAN+rVV10 gave after the learned potential's quench.", "known_error": "It was about 4% under the measured density in 32 chalcogenide glasses and films.", "g_per_cm3": 5.91}, "thermal_conductivity": {"method": "Calculated by the harmonic theory of Allen and Feldman, in r²SCAN+rVV10 without spin, by our plane-wave PAW DFT code. That relaxed the cell's atoms again at its volume, to 0.003 eV/Å, and found its force constants by perturbation theory, at 300 eV and Γ. They were interpolated to 4×4×4 wavevectors. The long-ranged forces of the Born charges are left out in this cell, where the filled and empty levels at that k-point, which may be a defect's, lie within 0.5 eV, and the levels there are smeared by 0.05 eV. A mode's diffusivity sums its couplings to the others by the heat flux, and we gave that sum's delta function a Gaussian's standard deviation of 0.26 meV, which is four spacings of the lower half of the modes. The modes have Bose–Einstein statistics, and the structure is frozen at every temperature. Anharmonicity, the long free paths of sound waves, any electrons' heat and a film's interfaces are left out.", "known_error": "It usually reads low, and it failed its check on changes. For about 35 chalcogenide glasses and films at room temperature, it gave a median of about 0.75 of the measured value, and 0.6 to 1.15 for eight in ten. Most bulk selenides read about 0.7, as did Ge₂Sb₂Te₅, the best-measured film, while one laboratory's films and two Te-rich glasses mostly read high. It followed the changes among bulk Ge–Ga–Se glasses, but among like tellurides it did worse than assuming none. Other temperatures are unchecked, and many such glasses soften or crystallise below 600 K.", "at_300_k_w_per_m_k": 0.157, "along_x_y_and_z_at_300_k_w_per_m_k": [0.151, 0.163, 0.157], "by_temperature_w_per_m_k": {"100 K": 0.146, "150 K": 0.153, "200 K": 0.155, "250 K": 0.156, "300 K": 0.157, "400 K": 0.158, "500 K": 0.158, "600 K": 0.158}}, "notes_on_the_results": {"remarks": ["4 of the 6 melts showed Bragg peaks at first, and ended amorphous only when cooled again, faster."]}, "run_times": ["r²SCAN+rVV10 relaxation, perturbation theory and Allen–Feldman sums in our DFT code (102 atoms): 3,296 s on 16 vCPUs (AMD EPYC)."]}